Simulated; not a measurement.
{"formula": "Sr2Mg7", "space_group": "R-3m", "property": "plasma frequency and Fermi velocity", "method": {"name": "r²SCAN", "program": "The DFT code and BoltzTraP2 26.3.1", "known_error": "In our tests on 28 metals, its plasma frequencies missed the measured ones by 13% in the median and were mostly too high, most of all in the magnets Fe and FeSn, at 1.7 and 2.6 times the measured."}, "notes": ["BoltzTraP2 interpolated the bands from 3000 irreducible k-points. The sums over the Fermi surface are at 300 K, without spin–orbit coupling. The plasma frequency is Drude's, unscreened. All electrons are taken to have one mean free path λ, which isn't calculated. Correlations that make electrons heavier are left out."], "values": {"plasma_frequency_eV": 3.83, "rms_fermi_velocity_1e5_m_per_s": 5.37, "resistivity_times_mean_free_path_1e-16_ohm_m2": 20.2, "lowest_plasma_frequency_eV": 3.55, "highest_plasma_frequency_eV": 3.96, "resistivity_times_mean_free_path_along_best_axis_1e-16_ohm_m2": 19.3, "resistivity_times_mean_free_path_along_worst_axis_1e-16_ohm_m2": 22.3}, "structure": {"cell": {"a": 6.318, "c": 45.428}, "sites": [["Sr", "6c", 0, 0, 0.3491], ["Sr", "6c", 0, 0, 0.4461], ["Mg", "3a", 0, 0, 0], ["Mg", "6c", 0, 0, 0.1119], ["Mg", "6c", 0, 0, 0.2214], ["Mg", "9d", 0.5, 0, 0.5], ["Mg", "18h", 0.1662, 0.8338, 0.7237]], "relaxed_in": "r²SCAN", "starting_structure": "a calculated one from the Alexandria database"}, "ground_state": {"method": "r²SCAN", "program": "dft", "energy_above_hull_meV_per_atom": 14, "magnetic_order": "none"}, "notes_on_the_results": {"notes": ["The plasma frequency is 3.96 eV in the ab plane and 3.55 along c, with a root mean square of 3.83. On their own k-mesh, these sums have 0.57 states per eV and atom at the Fermi level.", "The resistivity times λ is 19.3 × 10⁻¹⁶ Ω m² in the ab plane and 22.3 along c, with a harmonic mean of 20.2."]}, "run_times": {"this_property": ["r²SCAN single point with band energies, 12 runs (18 atoms, 100 k-points): from 10 s (bands at 21 k-points) to 1.8 min (bands at 1,500 k-points) on 16 vCPUs (AMD EPYC), summing to 11 min.", "BoltzTraP2, band interpolation and Boltzmann transport, 6 runs (18 atoms, 11 bands): from 3 s (21 irreducible k-points) to 79 s (3,000 irreducible k-points) on 4 vCPUs (AMD EPYC), summing to 1.8 min.", "Together these used 3.2 vCPU-hours."]}}